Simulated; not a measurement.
{"film": "porous organosilicate glass (SiCOH) with two methyl groups to three Si", "guest": "Cs", "method": "Plane-wave PAW DFT in our DFT code, at Γ, in fixed periodic cells with one added atom of the guest. Many starts were proposed by a learned potential, and r²SCAN found every structure here, with a cutoff of 330 eV, coarse grids and a held total spin. Energies are single points at those structures, with a free spin and the program's search for lower electronic states, in r²SCAN, r²SCAN+rVV10 and PBEsol at 570 eV, and in HSE06 and DD-PBE0 at 510 eV. (The cutoffs are smooth, and the program's warnings quote their upper ends, 10% higher.) Another method may prefer another site, spin or path than r²SCAN's. DD-PBE0 is PBE0 with 1/ε∞ of exact exchange, here 0.54. A full shell with a wide gap was tested for a magnetic state only in r²SCAN. There is no spin–orbit coupling, and no thermal or zero-point term. A cell's highest filled and lowest empty Kohn–Sham levels are given where they lie at the guest, shifted for its images, which can put them outside the gap.", "cells": "The film is modelled by 5 periodic cells, with no surface, which were chosen from 12 for a low energy and a wide gap. Each was built from chosen groups, with no dangling bond, by Wooten, Winer and Weaire's bond switching on our own rough springs, at a chosen 1.12 g/cm³ and around a pore about 1 nm wide, so its chemistry is assumed, and a deposited film has more defects. The learned potential PET-MAD-S 1.6 then relaxed each, with or without a brief anneal, and kept whichever of 50 or more local disturbances lowered it, and r²SCAN+rVV10 relaxed it to zero stress. This record uses 3 of them.", "check_against_measurements": "We found no measured energy of solution or charge level to check these against. Ten ions' bonds in silica, two silicate glasses and As₂Se₃ were a mean of 3.7% from those in X-ray absorption, and mostly too long, which missed our mark of 3%. The measured ions have compensating charges nearby, which these lack, and six are in a glass of another composition.", "known_errors": "Cells scatter by a median 0.14 eV, and in 10 trials another seed's first search moved the stablest energy by a mean of 0.15 eV (each about 6% of a typical one), and at worst by 0.65 eV. In cells four times as large, 9 energies at charge +1 moved by a mean of 0.02 eV (about 1%), 16 at +2 by 0.10 eV (2%), and 10 at higher charges by 0.25 eV (5%), and at worst by 0.53 eV. About a tenth of charged sites have a potential that is centred away from the guest, and can be further off. VASP's r²SCAN, at the same structures, differed from 21 energies of solution by a mean of 0.04 eV (1.5%). A search twice as hard found a site over 0.1 eV lower for 16 of 81 charges, and ended that much higher for 3. Real films have rarer and deeper sites, and other defects, than a few small cells do, and their density may differ.", "film_alone": {"atoms_in_a_cell": {"Si": 27, "C": 18, "O": 45, "H": 54}, "density_g_per_cm3": 1.29, "r²SCAN_permittivity_at_Γ_as_a_median_of_three_cells": {"static": 2.59, "optical": 1.85}, "gap_at_Γ_eV": {"r²SCAN": 6.39, "r²SCAN+rVV10": 6.26, "PBEsol": 5.65, "HSE06": 7.02, "DD-PBE0": 10.24}}, "definitions": "An energy of solution is that of moving one atom from its own crystal (bcc Cs, relaxed in each semilocal method on a dense mesh), or from the vacuum, to the lowest site found in a cell. Any electrons go to or from the middle of that method's gap. A real contact sets another Fermi level, and each eV higher adds the charge × 1 eV, so a negative energy needn't mean that the metal dissolves. A charge is the whole cell's, and needn't be the guest's oxidation state. Its images are corrected by Kumagai and Oba's scheme. Charges from 0 to +1 were tried. A learned potential relaxed over 100 starts in a cell, in its voids and its bonds, and at each charge r²SCAN relaxed the lowest few and some others. The guest replaces no atom, so a slow reaction with the film could end lower. A charge has values only if r²SCAN leaves no loose electron, hole or spin in the film in at least half of the cells, though the film's own bonds may take up or give a pair of electrons. A level under 0 or over the gap lies in a band. Two of the film's atoms count as bonded up to 0.33 Å over their covalent radii's sum, unless both are Si, Ge, B or P and they share two or more N, O or C neighbours. A bond is listed as broken or made only if their distance also changes by over 0.5 Å, and a metal's contacts with metals, Si or Ge aren't listed.", "stablest_charge_at_mid-gap": {"r²SCAN": "+1", "r²SCAN+rVV10": "+1", "PBEsol": "+1", "HSE06": "+1", "DD-PBE0": "+1"}, "its_mean_energy_of_solution_eV": {"from_its_crystal": {"r²SCAN": -2.01, "r²SCAN+rVV10": -2.21, "PBEsol": -1.82}, "from_the_free_atom": {"r²SCAN": -2.69, "r²SCAN+rVV10": -2.98, "PBEsol": -2.59, "HSE06": -2.86, "DD-PBE0": -3.44}}, "references'_moments_μB": {"the_free_atom": 1.0}, "methods_agree_on": {"the_sign_from_its_crystal": true, "the_sign_from_the_free_atom": true}, "by_charge": {"+1": {"mean_from_its_crystal_eV": {"r²SCAN": -2.01, "r²SCAN+rVV10": -2.21, "PBEsol": -1.82}, "mean_from_the_free_atom_eV": {"r²SCAN": -2.69, "r²SCAN+rVV10": -2.98, "PBEsol": -2.59, "HSE06": -2.86, "DD-PBE0": -3.44}, "r²SCAN_lowest_sites": {"cell 1": {"from_its_crystal_eV": -2.2, "the_same_in_VASP_6.6.1_eV": -2.2, "charge_correction_in_that_eV": 0.58, "film's_bonds_changed": "none", "neighbours_Å": "O 3.08, H 3.10, O 3.17, O 3.24, O 3.28, O 3.50, O 3.61, O 3.65", "guest's_Bader_charge_e": 0.93, "cell's_moment_μB": 0, "atoms_within_3.6_Å_of_the_guest_xyz": "O 1.90 -0.68 -2.33; H -1.73 0.08 2.58; O 1.75 2.60 0.45; O 1.43 -1.31 2.60; O -0.83 -2.40 2.07; H -0.33 -2.82 -1.80; H -1.05 -1.57 -2.84; O -0.33 2.89 1.96"}, "cell 2": {"from_its_crystal_eV": -2.01, "charge_correction_in_that_eV": 0.6, "film's_bonds_changed": "none", "neighbours_Å": "O 3.21, O 3.22, O 3.23, O 3.52, O 3.56", "guest's_Bader_charge_e": 0.95, "cell's_moment_μB": 0, "atoms_within_3.6_Å_of_the_guest_xyz": "O -0.27 3.07 0.90; O 3.16 0.22 -0.57; O -1.69 2.51 -1.15; H 1.50 -0.16 -3.17; O 2.85 0.58 1.99; H 0.28 -0.18 3.53; O -3.36 0.57 -1.02"}, "cell 3": {"from_its_crystal_eV": -1.82, "charge_correction_in_that_eV": 0.62, "film's_bonds_changed": "none", "neighbours_Å": "O 3.04, O 3.10, O 3.36, O 3.59", "guest's_Bader_charge_e": 0.95, "cell's_moment_μB": 0, "atoms_within_3.6_Å_of_the_guest_xyz": "O -0.38 2.76 1.22; O -2.57 1.67 0.50; H 0.94 -2.53 1.99; O -2.10 -2.23 1.39; H 2.80 -1.34 1.32; H 0.66 -3.29 0.40; O 2.13 2.76 0.85"}}}}, "charges_with_no_value": {"0": "In r²SCAN an electron lies in the film, away from the guest, in most or all of the cells."}, "run_times": ["relaxations with a learned potential, and not DFT, 12 runs (145 atoms): 4 to 45 s each on one shared H100.", "relaxations at each charge, in r²SCAN at the searches' cutoff, in our DFT code, 3 runs (145 atoms): 414 to 4,563 s each on 8 vCPUs (AMD EPYC, Intel Xeon).", "single points in r²SCAN, then r²SCAN+rVV10, then PBEsol, with the search for lower states, in our DFT code, 6 runs (144 to 145 atoms): 53 to 124 s each on 8 vCPUs (AMD EPYC, AMD EPYC 9755).", "single points in HSE06, then DD-PBE0, with the search for lower states, in our DFT code, 3 runs (144 atoms): 16 to 21 s each on one H200.", "single points in HSE06, then DD-PBE0, with the search for lower states, in our DFT code, 3 runs (145 atoms): 21 to 34 s each on one H100.", "relaxations of the film with the guest taken out, in r²SCAN at the searches' cutoff, in our DFT code, 3 runs (144 atoms): 79 to 124 s each on 4 vCPUs (AMD EPYC, AMD EPYC 9755).", "single points in r²SCAN, with the search for lower states, in our DFT code (144 atoms): 59 s on 8 vCPUs (AMD EPYC 9755).", "the free atom in r²SCAN, in our DFT code (1 atoms): 30 s on 8 vCPUs (AMD EPYC).", "the free atom in r²SCAN+rVV10, in our DFT code (1 atoms): 37 s on 8 vCPUs (AMD EPYC).", "the free atom in PBEsol, in our DFT code (1 atoms): 22 s on 8 vCPUs (AMD EPYC).", "the free atom in HSE06, in our DFT code (1 atoms): 32 s on 8 vCPUs (AMD EPYC).", "the free atom in DD-PBE0, in our DFT code (1 atoms): 112 s on 8 vCPUs (Intel Xeon).", "the guest's own crystal, relaxed in r²SCAN, in our DFT code (1 atoms): 26 s on 8 vCPUs (AMD EPYC).", "the guest's own crystal, relaxed in r²SCAN+rVV10, in our DFT code (1 atoms): 19 s on 8 vCPUs (AMD EPYC).", "the guest's own crystal, relaxed in PBEsol, in our DFT code (1 atoms): 12 s on 8 vCPUs (AMD EPYC)."]}